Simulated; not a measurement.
{"formula": "BaAu2SnSeS3", "space_group": "P1", "property": "Seebeck coefficient against doping and temperature", "of": {"carriers": "holes"}, "method": {"name": "Boltzmann equation at a constant relaxation time, on HSE06's bands with spin–orbit coupling, as our own script fitted them to its levels and r²SCAN's", "program": "The DFT code and BoltzTraP2 26.3.1", "known_error": "In our tests on 16 doped crystals with gaps under 1 eV in r²SCAN, it missed 66 measured coefficients by 20 μV/K in the median, and nine in ten by under 70."}, "notes": ["BoltzTraP2 interpolated the bands from 359 k-points that symmetry leaves distinct, and misses further points near the edges by about 2 meV.", "Each mass is that of one parabolic band with as many holes and the same conductivity or Seebeck coefficient.", "The values without an axis are for grains of all orientations side by side. In so low a symmetry the axes are the conductivity's principal ones, which are found anew at each doping and temperature.", "While one sign of carrier conducts, the coefficient depends on how the relaxation time changes with energy, and not on its length. The second set of values has scattering in proportion to the density of states, which in doped crystals missed measurements by more, nearly always falling short, and sometimes had the wrong sign.", "The highest power factor is sought among the dopings of 10¹⁷ to 10²¹ per cm³ that give the coefficient the carriers' own sign, and leave the Fermi level within 0.5 eV of the gap.", "Doping only moves the Fermi level in the static crystal's bands, which is crude at 10²¹ per cm³. Phonon drag and polarons are left out, and whether the crystal can be so doped or so heated isn't calculated."], "caution": "Some of these results are doubtful; see the notes after them.", "structure": {"cell": {"a": 6.552, "b": 6.53, "c": 6.57, "alpha": 119.42, "beta": 102.71, "gamma": 105.9}, "sites": [["Ba", "1a", 0, 0, 0], ["Au", "1a", 0.3228, 0.504, 0.8239], ["Au", "1a", 0.6934, 0.4989, 0.1655], ["Sn", "1a", 0.5023, 0.0072, 0.497], ["Se", "1a", 0.5038, 0.6004, 0.4594], ["S", "1a", 0.1531, 0.0456, 0.5383], ["S", "1a", 0.496, 0.9617, 0.1053], ["S", "1a", 0.8568, 0.3851, 0.8709]], "relaxed_in": "r²SCAN+rVV10", "starting_structure": "a calculated one from the Open Quantum Materials Database"}, "values": {"net_doping_per_cm3": [1e+18, 1e+19, 1e+20, 1e+21], "seebeck_coefficient_microvolt_per_K": {"300 K": [432, 239, 80, null], "600 K": [519, 322, 141, 35], "900 K": [570, 373, 184, 52]}, "seebeck_coefficient_with_scattering_by_density_of_states_microvolt_per_K": {"300 K": [387, 196, 52, null], "600 K": [471, 275, 99, -3], "900 K": [518, 321, 135, -1]}, "seebeck_coefficient_by_axis_microvolt_per_K": {"best conducting": {"300 K": [432, 238, 79, null], "600 K": [517, 321, 139, 30], "900 K": [568, 370, 182, 45]}, "second": {"300 K": [428, 235, 77, null], "600 K": [514, 317, 136, 36], "900 K": [564, 367, 179, 54]}, "third": {"300 K": [443, 250, 90, null], "600 K": [535, 338, 156, 45], "900 K": [589, 392, 203, 65]}}, "conductivity_over_relaxation_time_1e18_per_ohm_m_s": {"300 K": [0.05, 0.5, 4.9, null], "600 K": [0.049, 0.49, 4.7, 32], "900 K": [0.046, 0.46, 4.5, 31]}, "conductivity_over_relaxation_time_by_axis_1e18_per_ohm_m_s": {"best conducting": {"300 K": [0.08, 0.81, 7.9, null], "600 K": [0.078, 0.78, 7.5, 48], "900 K": [0.074, 0.73, 7.0, 45]}, "second": {"300 K": [0.051, 0.51, 4.8, null], "600 K": [0.048, 0.48, 4.5, 28], "900 K": [0.044, 0.44, 4.2, 27]}, "third": {"300 K": [0.019, 0.19, 2.1, null], "600 K": [0.021, 0.21, 2.2, 20], "900 K": [0.021, 0.21, 2.2, 19]}}, "undoped_seebeck_coefficient_microvolt_per_K": {"900 K": 5}, "undoped_seebeck_coefficient_with_scattering_by_density_of_states_microvolt_per_K": {"900 K": -194}, "undoped_seebeck_coefficient_by_axis_microvolt_per_K": {"best conducting": {"900 K": 304}, "second": {"900 K": 65}, "third": {"900 K": -470}}, "undoped_conductivity_over_relaxation_time_1e18_per_ohm_m_s": {"900 K": 0.00056}, "undoped_conductivity_over_relaxation_time_by_axis_1e18_per_ohm_m_s": {"best conducting": {"900 K": 0.00068}, "second": {"900 K": 0.0005}, "third": {"900 K": 0.00049}}, "undoped_carriers_of_each_sign_per_cm3": {"900 K": 6000000000000000.0}, "fermi_level_below_the_valence_band_top_eV": {"300 K": [-0.07, 0.0, 0.12, null], "600 K": [-0.18, -0.06, 0.1, 0.49], "900 K": [-0.33, -0.14, 0.07, 0.47]}, "conductivity_mass_in_electron_masses": {"300 K": [0.56, 0.56, 0.57, null], "600 K": [0.58, 0.58, 0.6, 0.87], "900 K": [0.61, 0.61, 0.63, 0.92]}, "seebeck_mass_in_electron_masses": {"300 K": [0.62, 0.62, 0.6, null], "600 K": [0.61, 0.61, 0.6, 0.59], "900 K": [0.6, 0.6, 0.6, 0.58]}, "highest_power_factor_over_relaxation_time_1e10_W_per_m_K2_s": {"300 K": 3.6, "600 K": 9.3, "900 K": 16}, "doping_at_that_power_factor_per_cm3": {"300 K": 4e+19, "600 K": 1e+20, "900 K": 2e+20}, "seebeck_coefficient_at_that_power_factor_microvolt_per_K": {"300 K": 137, "600 K": 143, "900 K": 151}, "gap_of_these_bands_eV": 1.42}, "ground_state": {"method": "r²SCAN+rVV10", "program": "dft", "energy_above_hull_meV_per_atom": 32, "magnetic_order": "none"}, "notes_on_the_results": {"notes": ["The bands are r²SCAN's, corrected by a fit to HSE06's own levels at 44 k-points. Near the edges the fit misses a point that is left out of it by about 5 meV, on average.", "The bands have a gap of 1.42 eV, against a gap of 0.97 eV in r²SCAN with spin–orbit coupling.", "Within 0.3 eV of their top, the valence bands have maxima at the zone-boundary point k = (0.5, −0.5, 0.5) (one valley). Here k is in the reciprocal axes of the conventional cell. Valleys with a barrier of under 15 meV between them count as one.", "The undoped values hang on the gap, and the coefficient above all on the assumption that electrons and holes have the same relaxation time. At 900 K the two sets disagree even in its sign, so the bands alone don't settle it. At 900 K they hold only for a perfect crystal, since a real one's defects can outnumber so few carriers. At 300 and 600 K the gap is too wide for the sums to give them.", "A null Seebeck coefficient at one doping is where the Fermi level would lie over 0.5 eV beyond the gap, which wasn't calculated.", "The remaining notes are on the crystal's structure and ground state.", "At its size, the gap in r²SCAN+rVV10 is typically 20 to 40% too narrow, by our tests, and can be under half the real one."]}, "run_times": {"this_property": ["r²SCAN single point (8 atoms, 4×4×4 k-mesh): 16 s on 4 vCPUs (AMD EPYC).", "r²SCAN single point (8 atoms, 6×6×6 k-mesh): 22 s on 16 vCPUs (AMD EPYC).", "r²SCAN single point with band energies (8 atoms, 4×4×4 k-mesh, bands at 228 k-points): 24 s on 16 vCPUs (AMD EPYC).", "r²SCAN single point with band energies (8 atoms, 4×4×4 k-mesh, bands at 44 k-points): 22 s on 4 vCPUs (AMD EPYC).", "r²SCAN+SOC single point with band energies, 5 runs (8 atoms, 4×4×4 k-mesh): from 25 s (bands at 124 k-points) to 1.8 min (bands at 149 k-points) on 16 vCPUs, summing to 4.7 min.", "Gaussian-process model of a hybrid's correction to the bands, 3 runs: 1 to 2 s each on 4 vCPUs (Intel Xeon), summing to 4 s.", "HSE06+SOC single point with band energies, 2 runs (8 atoms, 3×3×3 k-mesh, light settings): 78 s (bands at 18 k-points) and 2.6 min (bands at 12 k-points) on 16 vCPUs.", "BoltzTraP2, band interpolation and Boltzmann transport (8 atoms, 6 bands, 359 irreducible k-points): 11 s on 4 vCPUs (Intel Xeon).", "BoltzTraP2, band interpolation and search for valleys (8 atoms, 6 bands, 359 irreducible k-points): 7 s on 4 vCPUs (Intel Xeon).", "Together these used 2.6 vCPU-hours."]}}